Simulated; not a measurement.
{"material": "Cu(001) on IrSi(010) (MnP structure)", "family": "metal films on silicides and a germanide", "design": {"metal": "Cu(001)", "substrate": "IrSi(010)"}, "interface": "Cu(001) on IrSi(010) (MnP structure)", "metal_structure": "fcc", "model": "A clean film on a clean face, at 0 K. It is strained to a common cell with at least six of its atoms to a layer, and never to a smaller one or a multiple of that, even where the two lattices match, so it usually meets the face at many different sites. The work of adhesion is the work to part them, or twice the metal's surface energy if that is less. The contact angle follows from it by the Young–Dupré equation.", "method": "r²SCAN+rVV10 with PAW at 450 eV, in the DFT code. The learned potential PET-MAD searched for the face's reconstruction and the film's placing, and DFT relaxed the lowest that it found, with the ceramic's lower half held and the film's outer layers rigid. There is no dipole correction. Each material's crystal and surface energy, and an insulator's band edges, were calculated once beforehand, and aren't among this design's timed runs.", "check_against_measurements": {"summary": "No measurement of wetting was found for these crystals, so the values are unchecked. On insulating oxides and halides, the same method's changes were 0.73 J/m² off, against 0.84 for predicting none.", "properties": {}}, "work_of_adhesion_J_per_m2": 3.49, "work_to_part_J_per_m2": 3.49, "work_to_part_before_sides_relax_J_per_m2": 3.76, "work_to_part_by_PET_MAD_J_per_m2": 2.85, "given_back_as_sides_relax_J_per_m2": {"film": 0.11, "ceramic": 0.17}, "contact_angle_degrees": 43, "metal_surface_energy_J_per_m2": 2.02, "ceramic_surface_energy_mean_of_both_faces_J_per_m2": 2.35, "first_layer_above_highest_ceramic_atom_angstrom": 1.85, "first_layer_to_nearest_ceramic_atom": {"Cu–Ir": {"least_angstrom": 2.5, "mean_angstrom": 2.81, "film_atoms": 17, "film_atoms_near_the_least": 11, "near_means_within_angstrom": 0.35}, "Cu–Si": {"least_angstrom": 2.21, "mean_angstrom": 2.57, "film_atoms": 17, "film_atoms_near_the_least": 11, "near_means_within_angstrom": 0.35}}, "in_the_top_angstrom_of_a_cell_of_the_bare_face": "2 Si and 2 Ir", "area_angstrom2": 104.1, "film_principal_strains": [0.0121, -0.0458], "angle_as_laid_between_film_shortest_in_plane_bond_and_face_shortest_repeat_degrees": 25.9, "k_mesh": [5, 2, 1], "crystals": ["IrSi is indexed in Pnma, with a = 5.536 Å, b = 3.232 Å, c = 6.268 Å, as DFT relaxed it. It started from the Crystallography Open Database's entry 1527672, which PET-MAD relaxed first."], "structure_relaxed_by_PET_MAD": {"cell_angstrom": [[0.0, 5.536, 0.0], [-18.802, 0.0, 0.0], [0.0, 0.0, 26.461]], "elements": ["Ir", "Ir", "Ir", "Ir", "Ir", "Ir", "Si", "Si", "Si", "Si", "Si", "Si", "Ir", "Ir", "Ir", "Ir", "Ir", "Ir", "Si", "Si", "Si", "Si", "Si", "Si", "Ir", "Ir", "Ir", "Ir", "Ir", "Ir", "Si", "Si", "Si", "Si", "Si", "Si", "Ir", "Ir", "Ir", "Ir", "Ir", "Ir", "Si", "Si", "Si", "Si", "Si", "Si", "Ir", "Ir", "Ir", "Ir", "Ir", "Ir", "Si", "Si", "Si", "Si", "Si", "Si", "Ir", "Ir", "Ir", "Ir", "Ir", "Ir", "Si", "Si", "Si", "Si", "Si", "Si", "Cu", "Cu", "Cu", "Cu", "Cu", "Cu", "Cu", "Cu", "Cu", "Cu", "Cu", "Cu", "Cu", "Cu", "Cu", "Cu", "Cu", "Cu", "Cu", "Cu", "Cu", "Cu", "Cu", "Cu", "Cu", "Cu", "Cu", "Cu", "Cu", "Cu", "Cu", "Cu", "Cu", "Cu", "Cu", "Cu", "Cu", "Cu", "Cu", "Cu", "Cu", "Cu", "Cu", "Cu", "Cu", "Cu", "Cu", "Cu", "Cu", "Cu", "Cu", "Cu", "Cu", "Cu", "Cu", "Cu", "Cu", "Cu", "Cu", "Cu", "Cu", "Cu", "Cu", "Cu", "Cu", "Cu", "Cu", "Cu"], "positions_angstrom": [[-4.977, 0.095, 5.599], [-11.245, 0.095, 5.599], [-17.512, 0.095, 5.599], [-4.422, 2.863, 5.599], [-10.689, 2.863, 5.599], [-16.957, 2.863, 5.599], [-2.867, 1.04, 5.5], [-9.134, 1.04, 5.5], [-15.402, 1.04, 5.5], [-0.264, 3.808, 5.5], [-6.532, 3.808, 5.5], [-12.8, 3.808, 5.5], [-1.307, 0.009, 6.941], [-7.574, 0.009, 6.941], [-13.842, 0.009, 6.941], [-1.824, 2.778, 6.94], [-8.092, 2.778, 6.94], [-14.359, 2.778, 6.94], [-3.515, 4.532, 7.017], [-9.782, 4.532, 7.017], [-16.05, 4.532, 7.017], [-5.884, 1.764, 7.016], [-12.152, 1.764, 7.016], [-18.419, 1.764, 7.016], [-4.983, 0.01, 8.648], [-11.251, 0.01, 8.648], [-17.518, 0.01, 8.648], [-4.418, 2.778, 8.648], [-10.685, 2.778, 8.648], [-16.953, 2.778, 8.648], [-2.742, 1.004, 8.648], [-9.01, 1.004, 8.648], [-15.277, 1.004, 8.648], [-0.392, 3.772, 8.648], [-6.659, 3.772, 8.648], [-12.927, 3.772, 8.648], [-1.31, 5.554, 10.279], [-7.542, 5.537, 10.287], [-13.826, 5.54, 10.247], [-1.858, 2.791, 10.295], [-8.091, 2.767, 10.276], [-14.374, 2.775, 10.25], [-3.608, 4.521, 10.326], [-9.798, 4.508, 10.258], [-16.069, 4.54, 10.256], [-5.802, 1.754, 10.321], [-12.136, 1.758, 10.249], [-18.406, 1.739, 10.256], [-4.954, 5.499, 12.122], [-11.244, 5.494, 11.909], [-17.431, 5.498, 11.984], [-4.478, 2.742, 12.088], [-10.75, 2.74, 11.932], [-16.957, 2.747, 11.85], [-2.742, 1.06, 11.96], [-9.056, 0.987, 11.878], [-15.25, 1.009, 11.905], [-0.357, 3.783, 11.897], [-6.691, 3.776, 11.987], [-12.965, 3.756, 11.926], [-1.192, 5.508, 13.346], [-7.698, 5.412, 13.454], [-13.784, 5.461, 13.41], [-1.741, 2.717, 13.478], [-8.21, 2.643, 13.38], [-14.413, 2.67, 13.442], [-3.362, 4.508, 13.533], [-9.918, 4.45, 13.584], [-15.981, 4.526, 13.584], [-6.019, 1.644, 13.55], [-12.163, 1.697, 13.474], [-18.32, 1.736, 13.44], [-9.642, 6.116, 15.372], [-8.68, 3.815, 15.589], [-7.444, 7.062, 15.564], [-11.851, 5.096, 15.314], [-10.852, 8.3, 15.279], [-15.316, 6.365, 15.39], [-14.154, 4.106, 15.58], [-13.096, 7.338, 15.56], [-17.572, 5.463, 15.196], [-16.477, 8.617, 15.391], [-20.923, 6.639, 15.514], [-19.713, 4.37, 15.568], [-18.72, 7.676, 15.604], [-23.15, 5.715, 15.369], [-21.927, 3.464, 15.607], [-25.255, 4.671, 15.573], [-24.062, 8.03, 15.57], [-9.219, 7.691, 17.319], [-8.107, 5.424, 17.371], [-6.994, 3.118, 17.387], [-11.398, 6.706, 17.264], [-10.335, 4.448, 17.296], [-14.764, 7.996, 17.327], [-13.619, 5.714, 17.349], [-12.504, 3.447, 17.31], [-16.963, 7.004, 17.266], [-15.866, 4.769, 17.286], [-20.28, 8.314, 17.394], [-19.16, 6.009, 17.343], [-18.038, 3.784, 17.318], [-22.48, 7.322, 17.35], [-21.384, 5.089, 17.373], [-24.682, 6.364, 17.355], [-23.58, 4.118, 17.355], [-9.761, 6.051, 19.181], [-8.655, 3.772, 19.181], [-7.549, 7.028, 19.181], [-11.973, 5.074, 19.181], [-10.867, 8.331, 19.181], [-15.291, 6.377, 19.181], [-14.185, 4.097, 19.181], [-13.079, 7.354, 19.181], [-17.503, 5.4, 19.181], [-16.397, 8.656, 19.181], [-20.821, 6.702, 19.181], [-19.715, 4.423, 19.181], [-18.609, 7.68, 19.181], [-23.033, 5.726, 19.181], [-21.927, 3.446, 19.181], [-25.246, 4.749, 19.181], [-24.139, 8.005, 19.181], [-9.208, 7.68, 20.961], [-8.102, 5.4, 20.961], [-6.996, 3.12, 20.961], [-11.42, 6.703, 20.961], [-10.314, 4.423, 20.961], [-14.738, 8.005, 20.961], [-13.632, 5.726, 20.961], [-12.526, 3.446, 20.961], [-16.95, 7.028, 20.961], [-15.844, 4.749, 20.961], [-20.268, 8.331, 20.961], [-19.162, 6.051, 20.961], [-18.056, 3.772, 20.961], [-22.48, 7.354, 20.961], [-21.374, 5.074, 20.961], [-24.692, 6.377, 20.961], [-23.586, 4.097, 20.961]]}, "structure_relaxed_by_DFT": {"cell_angstrom": [[0.0, 5.536, 0.0], [-18.802, 0.0, 0.0], [0.0, 0.0, 26.461]], "elements": ["Ir", "Ir", "Ir", "Ir", "Ir", "Ir", "Si", "Si", "Si", "Si", "Si", "Si", "Ir", "Ir", "Ir", "Ir", "Ir", "Ir", "Si", "Si", "Si", "Si", "Si", "Si", "Ir", "Ir", "Ir", "Ir", "Ir", "Ir", "Si", "Si", "Si", "Si", "Si", "Si", "Ir", "Ir", "Ir", "Ir", "Ir", "Ir", "Si", "Si", "Si", "Si", "Si", "Si", "Ir", "Ir", "Ir", "Ir", "Ir", "Ir", "Si", "Si", "Si", "Si", "Si", "Si", "Ir", "Ir", "Ir", "Ir", "Ir", "Ir", "Si", "Si", "Si", "Si", "Si", "Si", "Cu", "Cu", "Cu", "Cu", "Cu", "Cu", "Cu", "Cu", "Cu", "Cu", "Cu", "Cu", "Cu", "Cu", "Cu", "Cu", "Cu", "Cu", "Cu", "Cu", "Cu", "Cu", "Cu", "Cu", "Cu", "Cu", "Cu", "Cu", "Cu", "Cu", "Cu", "Cu", "Cu", "Cu", "Cu", "Cu", "Cu", "Cu", "Cu", "Cu", "Cu", "Cu", "Cu", "Cu", "Cu", "Cu", "Cu", "Cu", "Cu", "Cu", "Cu", "Cu", "Cu", "Cu", "Cu", "Cu", "Cu", "Cu", "Cu", "Cu", "Cu", "Cu", "Cu", "Cu", "Cu", "Cu", "Cu", "Cu"], "positions_angstrom": [[-4.977, 0.095, 5.599], [-11.245, 0.095, 5.599], [-17.512, 0.095, 5.599], [-4.422, 2.863, 5.599], [-10.689, 2.863, 5.599], [-16.957, 2.863, 5.599], [-2.867, 1.04, 5.5], [-9.134, 1.04, 5.5], [-15.402, 1.04, 5.5], [-0.264, 3.808, 5.5], [-6.532, 3.808, 5.5], [-12.8, 3.808, 5.5], [-1.307, 0.009, 6.941], [-7.574, 0.009, 6.941], [-13.842, 0.009, 6.941], [-1.824, 2.778, 6.94], [-8.092, 2.778, 6.94], [-14.359, 2.778, 6.94], [-3.515, 4.532, 7.017], [-9.782, 4.532, 7.017], [-16.05, 4.532, 7.017], [-5.884, 1.764, 7.016], [-12.152, 1.764, 7.016], [-18.419, 1.764, 7.016], [-4.983, 0.01, 8.648], [-11.251, 0.01, 8.648], [-17.518, 0.01, 8.648], [-4.418, 2.778, 8.648], [-10.685, 2.778, 8.648], [-16.953, 2.778, 8.648], [-2.742, 1.004, 8.648], [-9.01, 1.004, 8.648], [-15.277, 1.004, 8.648], [-0.392, 3.772, 8.648], [-6.659, 3.772, 8.648], [-12.927, 3.772, 8.648], [-1.284, 5.525, 10.28], [-7.52, 5.502, 10.284], [-13.81, 5.512, 10.25], [-1.872, 2.76, 10.292], [-8.111, 2.732, 10.266], [-14.391, 2.746, 10.247], [-3.565, 4.523, 10.281], [-9.756, 4.507, 10.212], [-16.038, 4.54, 10.22], [-5.834, 1.752, 10.275], [-12.174, 1.754, 10.203], [-18.427, 1.739, 10.224], [-4.97, 5.523, 12.017], [-11.262, 5.534, 11.795], [-17.448, 5.534, 11.896], [-4.46, 2.763, 11.997], [-10.719, 2.776, 11.813], [-16.936, 2.781, 11.767], [-2.767, 1.042, 11.91], [-9.078, 0.979, 11.82], [-15.28, 1.007, 11.855], [-0.332, 3.778, 11.859], [-6.661, 3.755, 11.929], [-12.926, 3.756, 11.869], [-1.176, 5.53, 13.266], [-7.679, 5.416, 13.34], [-13.765, 5.479, 13.309], [-1.772, 2.725, 13.385], [-8.215, 2.643, 13.288], [-14.422, 2.688, 13.334], [-3.382, 4.53, 13.474], [-9.93, 4.455, 13.497], [-15.992, 4.55, 13.525], [-5.988, 1.637, 13.488], [-12.114, 1.709, 13.408], [-18.301, 1.757, 13.382], [-9.638, 6.125, 15.257], [-8.696, 3.816, 15.482], [-7.446, 7.082, 15.459], [-11.879, 5.134, 15.224], [-10.877, 8.329, 15.226], [-15.307, 6.37, 15.293], [-14.174, 4.118, 15.474], [-13.119, 7.366, 15.45], [-17.578, 5.486, 15.14], [-16.488, 8.599, 15.29], [-20.946, 6.632, 15.415], [-19.717, 4.391, 15.473], [-18.76, 7.697, 15.508], [-23.18, 5.74, 15.291], [-21.927, 3.458, 15.51], [-25.294, 4.7, 15.474], [-24.077, 8.071, 15.479], [-9.235, 7.696, 17.214], [-8.13, 5.44, 17.257], [-7.017, 3.137, 17.283], [-11.414, 6.716, 17.166], [-10.353, 4.459, 17.193], [-14.781, 8.006, 17.218], [-13.636, 5.732, 17.235], [-12.528, 3.466, 17.212], [-16.977, 7.011, 17.165], [-15.883, 4.772, 17.184], [-20.298, 8.326, 17.286], [-19.18, 6.025, 17.244], [-18.05, 3.793, 17.218], [-22.498, 7.334, 17.248], [-21.4, 5.095, 17.269], [-24.702, 6.379, 17.259], [-23.597, 4.134, 17.253], [-9.779, 6.062, 19.063], [-8.673, 3.782, 19.063], [-7.567, 7.039, 19.063], [-11.991, 5.085, 19.063], [-10.885, 8.341, 19.063], [-15.309, 6.388, 19.063], [-14.203, 4.108, 19.063], [-13.097, 7.364, 19.063], [-17.521, 5.41, 19.063], [-16.415, 8.667, 19.063], [-20.839, 6.713, 19.063], [-19.733, 4.434, 19.063], [-18.627, 7.69, 19.063], [-23.051, 5.736, 19.063], [-21.945, 3.457, 19.063], [-25.263, 4.759, 19.063], [-24.157, 8.016, 19.063], [-9.226, 7.69, 20.844], [-8.12, 5.411, 20.844], [-7.014, 3.131, 20.844], [-11.438, 6.713, 20.844], [-10.332, 4.434, 20.844], [-14.756, 8.016, 20.844], [-13.65, 5.736, 20.844], [-12.544, 3.457, 20.844], [-16.968, 7.039, 20.844], [-15.862, 4.759, 20.844], [-20.286, 8.341, 20.844], [-19.18, 6.062, 20.844], [-18.074, 3.782, 20.844], [-22.498, 7.364, 20.844], [-21.392, 5.085, 20.844], [-24.71, 6.388, 20.844], [-23.604, 4.108, 20.844]]}, "run_times": ["search of a film's placings with PET-MAD (140 atoms): 89 s on 16 vCPUs (AMD EPYC).", "r²SCAN+rVV10 relaxation of a slab, 5 runs (68 to 140 atoms): 85 to 1,044 s each on 16 vCPUs (AMD EPYC, Intel Xeon)."]}